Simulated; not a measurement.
{"property": "hyperfine couplings of a paramagnetic defect, as ESR and ENDOR would see them", "host": "α-Al₂O₃", "formula": "Al2O3", "defect": "N on a site of O next to a vacancy of Al", "symbol": "N_O–v_Al", "charge": -3, "spin_S": "1/2", "method": "Every coupling is calculated by DFT, and not measured, in the plane-wave PAW program VASP 6.6.1 (a patched build), with the tensors as in Szász, Hornos, Marsman and Gali (Phys. Rev. B 88, 075202). Each is under its method's name: the screened hybrid HSE06; DD-PBE0, an unscreened hybrid with a share of 1/ε∞ = 0.322 of exact exchange (with ε∞ from r²SCAN in our DFT code); the meta-GGA r²SCAN; or the GGA PBEsol. With less exact exchange a trapped carrier tends to spread further. The cell has 190 sites, on r²SCAN's lattice from our DFT code, with the Γ point alone, a cutoff of 400 eV and the PAW files Al_GW, N and O. The starting structure and the spin came from an earlier search over sites, shapes and spins, in r²SCAN and HSE06 in our DFT code. HSE06 relaxed it at that spin, aiming at forces under 0.05 eV/Å. Each method was then made self-consistent at that one structure and spin, from HSE06's orbitals. The contact term includes VASP's perturbative term for the core's polarisation at N and O, which VASP finds with a GGA's potential in every method. It leaves out the frozen core's polarisation at Al. The calculation is scalar-relativistic, with no spin–orbit coupling, and so has no g shift and no orbital term. It has no vibrations either. Nuclear spins, moments and abundances are from EasySpin's table, after Stone (IAEA INDC(NDS)-0658 and 0650).", "lab_check": "For nuclei other than transition-metal guests' own, the method passed its check against 73 measured couplings of 45 centres: HSE06's median error in a coupling's size was 7%, with 65 within 30%. DD-PBE0's was 7%, r²SCAN's 10% and PBEsol's 19%. HSE06's median error in 16 measured quadrupole couplings' sizes was 8%, and 58 of 71 centres had the point group of their source's model. Signs weren't checked, and many of the measured values were read from abstracts or from others' tables. Another 8 measured centres have no finished calculation.", "known_error": "In tests in HSE06 on a few centres, the largest coupling of the atom with the most spin changed by up to 7% in a cell twice as large (5 centres, in SiC, AlN, Si₃N₄ and HfO₂), by up to 3% with a higher cutoff and finer grids (9 centres), and by under 1% when relaxed further (10). In the first two of those tests, weaker couplings changed by up to 11% and 6%. All of those were at the Γ point. For five more centres in smaller cells of InGaZnO₄, In₂O₃ and ZnO, three of them at a mean-value point, the higher cutoff and finer grids changed none by over 4%. In narrower gaps the spin reaches further, and the errors are larger: for Se⁺ in Si, in PBEsol, 512 sites on a mesh changed the nearest Si's coupling by about 20%, and a weaker one by over a factor of two. Each PAW file was tested on a few small radicals or free ions, against all-electron X2C in PySCF in the same functional, with the coupling's operator by our own code. Each isotope below has VASP's error in a for the worst test with s-like spin, and for the worst with pure p or d spin, whose a comes from polarisation alone, where there was such a test. Those errors are percentages of the all-electron HSE06 value, and a positive one lies on the side away from zero. With p or d spin, much of r²SCAN's and PBEsol's difference from HSE06 in a is this error in the core's treatment, so b and the atoms' spins compare the functionals more fairly. The field gradients weren't tested in that way. Quadrupole couplings of B, Zn, Ga, Ge and In may be somewhat off. Searching 61 defects again, with three times the random moves, found a lower state at 7 of their 183 stable charges (4%).", "definitions": "Couplings are for H = S·A·I, with the state's whole spin S, and include the sign of the isotope's magnetic moment. The isotropic part a is the contact term. The axial part b is half of the dipolar principal value of largest size, so an axial tensor has a + 2b along its axis and a − b across it. At g = 2, 28.0 MHz splits a line by 1 mT. Vzz is the electric field gradient's principal value of largest size, and η is |Vxx − Vyy|/|Vzz|. In the methods other than HSE06, b and Vzz are from the principal values whose axes lie nearest to HSE06's. An atom's spin is the net spin, in electrons, of all the space that is nearer to it than to any other atom, so a vacancy's is shared among its neighbours. The parts by angular momentum are those within its PAW sphere, which misses much of a diffuse orbital and can take in some of a neighbour's. Places are in Å from the defect's middle. They and the axes are in the Cartesian frame of the primitive cell below. A small v is a vacancy.", "notes": ["The quadrupole coupling of Al may be somewhat too small, through its PAW file."], "structure_in_HSE06": {"in_words": "One Al lies between the sites, with 6 O at 1.91 to 1.92 Å. One N lies on a 4-fold site of O, with 3 Al at 1.82 to 1.89 Å. A 6-fold site of Al is empty, 1.93 Å from the Al and 5.51 Å from the N. A 6-fold site of Al is empty, 1.92 Å from the Al and 2.12 Å from the N. The two empty sites are 3.85 Å apart. Those two atoms are 3.71 Å apart. A host's atom between the sites, with an empty site beside it, has sometimes just swung aside, with its bonds whole.", "atoms_as_element_x_y_z_spin": ["Al -0.19 -0.34 0.84 0.00", "N 0.57 1.01 -2.52 0.87", "Al -0.20 2.32 -1.51 0.00", "Al 2.24 1.03 -3.28 0.00", "Al -0.20 -0.37 -3.56 0.00", "O 1.46 -0.44 -0.14 0.01", "O 0.74 1.03 1.81 0.00", "O -1.12 -1.71 -0.13 0.00", "O -0.92 1.16 -0.11 0.01", "O 0.54 -1.82 1.80 0.00", "O -1.84 -0.22 1.81 0.00", "O -0.97 -1.67 4.20 0.00", "O 1.36 -0.35 4.20 0.00", "O -0.95 1.01 4.20 0.00", "O 0.58 -1.69 -2.52 0.02", "O -1.76 -0.36 -2.54 0.00", "Al -0.19 -0.34 5.21 0.00", "O 1.49 -0.23 -4.61 0.00"]}, "spin_on_all_atoms_by_element": {"HSE06": {"Al": 0.01, "N": 0.87, "O": 0.12}, "DD-PBE0": {"Al": 0.01, "N": 0.88, "O": 0.11}, "r²SCAN": {"Al": 0.0, "N": 0.86, "O": 0.13}, "PBEsol": {"Al": 0.01, "N": 0.82, "O": 0.16}}, "isotopes": {"¹⁴N": {"I": "1", "γ/2π_MHz/T": 3.078, "Q_barn": 0.02044, "natural_abundance_percent": 99.632, "tests_on_radicals": {"with s-like spin": {"all_electron_a_in_HSE06_MHz": 127, "VASP's_error_percent": {"HSE06": 2, "r²SCAN": 13, "PBEsol": 5}}, "with pure p spin": {"all_electron_a_in_HSE06_MHz": 26.2, "VASP's_error_percent": {"HSE06": 6, "r²SCAN": 67, "PBEsol": 22}}, "VASP's_error_in_b_in_HSE06_percent": 3}}, "²⁷Al": {"I": "5/2", "γ/2π_MHz/T": 11.103, "Q_barn": 0.1466, "natural_abundance_percent": 100.0, "tests_on_radicals": {"with s-like spin": {"all_electron_a_in_HSE06_MHz": 640, "VASP's_error_percent": {"HSE06": -1, "r²SCAN": -5, "PBEsol": 0}}, "with pure p spin": {"all_electron_a_in_HSE06_MHz": -118, "VASP's_error_percent": {"HSE06": 4, "r²SCAN": 11, "PBEsol": -4}}, "VASP's_error_in_b_in_HSE06_percent": 0}}, "¹⁷O": {"I": "5/2", "γ/2π_MHz/T": -5.774, "Q_barn": -0.0256, "natural_abundance_percent": 0.038, "tests_on_radicals": {"with s-like spin": {"all_electron_a_in_HSE06_MHz": -275, "VASP's_error_percent": {"HSE06": 3, "r²SCAN": 15, "PBEsol": 6}}, "with pure p spin": {"all_electron_a_in_HSE06_MHz": -58.8, "VASP's_error_percent": {"HSE06": 5, "r²SCAN": 69, "PBEsol": 19}}, "VASP's_error_in_b_in_HSE06_percent": 2}}}, "about_the_shells": "No symmetry was imposed on the runs. The approximate point group has those of the crystal's operations that keep the nearby atoms within 0.07 Å (0.2 Å in a flexible network, if its bonds match), and the main spins and their couplings within 15%, in HSE06 or on a mesh if one was run. Spins and tensors are averaged over it, since the supercell and its k-point often have less symmetry than the defect. Where they split like nuclei by more than that, the group found is too low. A shell is the nuclei of one element that lie about as far from the defect's middle and whose principal values match within about 5% of the largest, by symmetry or by chance. Its values are their mean, and its place, neighbours and axis are those of one of them. Only the defect's own atoms, those with the most spin and the most strongly coupled are given, and none that lies nearly as close to the defect's image in the next cell. The values are for one frozen structure, whose spin can be gathered on fewer atoms than ESR finds. A real centre that hops or tunnels between like distortions shows their average, and one on another of the host's sites may differ.", "approximate_point_group": "C1", "shells": [{"nucleus": "¹⁴N", "count": 1, "role": "the defect's own and the one with the most spin in HSE06", "place_Å": "0.57 1.01 -2.52", "neighbours": "3 Al at 1.82 to 1.89 Å", "spin_on_each_atom": {"HSE06": 0.872, "DD-PBE0": 0.881, "r²SCAN": 0.865, "PBEsol": 0.822}, "spin_in_its_sphere_in_HSE06": {"s": 0.019, "p": 0.548}, "isotropic_a_MHz": {"HSE06": 22.8, "DD-PBE0": 24.3, "r²SCAN": 47.6, "PBEsol": 18.5}, "core's_part_of_a_in_HSE06_MHz": -39.1, "axial_b_MHz": {"HSE06": 40.0, "DD-PBE0": 40.2, "r²SCAN": 40.3, "PBEsol": 37.6}, "principal_values_in_HSE06_MHz": [103, -17.3, -17.0], "axis_of_b_in_HSE06": "0.14 -0.60 0.79", "quadrupole_coupling_eQVzz/h_MHz": {"HSE06": 6.15, "DD-PBE0": 6.19, "r²SCAN": 6.14, "PBEsol": 5.86}, "η_in_HSE06": 0.14}, {"nucleus": "²⁷Al", "count": 1, "role": "the defect's own", "place_Å": "-0.19 -0.34 0.84", "from_the_nearest_atom_with_the_most_spin_Å": 3.71, "neighbours": "6 O at 1.91 to 1.92 Å", "spin_on_each_atom": {"HSE06": 0.0, "DD-PBE0": 0.0, "r²SCAN": 0.0, "PBEsol": 0.0}, "isotropic_a_MHz": {"HSE06": -0.32, "DD-PBE0": -0.32, "r²SCAN": -0.34, "PBEsol": -0.36}, "axial_b_MHz": {"HSE06": 0.41, "DD-PBE0": 0.42, "r²SCAN": 0.41, "PBEsol": 0.4}, "principal_values_in_HSE06_MHz": [-0.74, -0.73, 0.51], "axis_of_b_in_HSE06": "-0.23 -0.34 0.91", "quadrupole_coupling_eQVzz/h_MHz": {"HSE06": 3.88, "DD-PBE0": 3.91, "r²SCAN": 3.61, "PBEsol": 3.78}, "η_in_HSE06": 0.1}, {"nucleus": "²⁷Al", "count": 1, "place_Å": "-0.20 2.32 -1.51", "from_the_nearest_atom_with_the_most_spin_Å": 1.82, "neighbours": "1 N at 1.82 Å and 5 O at 1.89 to 2.01 Å", "spin_on_each_atom": {"HSE06": 0.005, "DD-PBE0": 0.004, "r²SCAN": 0.002, "PBEsol": 0.005}, "spin_in_its_sphere_in_HSE06": {"s": -0.004, "p": -0.004, "d": 0.004}, "isotropic_a_MHz": {"HSE06": -40.0, "DD-PBE0": -41.2, "r²SCAN": -42.9, "PBEsol": -37.1}, "axial_b_MHz": {"HSE06": -0.93, "DD-PBE0": -0.91, "r²SCAN": -0.76, "PBEsol": -0.97}, "principal_values_in_HSE06_MHz": [-41.9, -40.0, -38.2], "quadrupole_coupling_eQVzz/h_MHz": {"HSE06": -10.6, "DD-PBE0": -10.7, "r²SCAN": -10.4, "PBEsol": -10.3}, "η_in_HSE06": 0.41}, {"nucleus": "²⁷Al", "count": 1, "place_Å": "2.24 1.03 -3.28", "from_the_nearest_atom_with_the_most_spin_Å": 1.83, "neighbours": "1 N at 1.83 Å and 5 O at 1.86 to 1.99 Å", "spin_on_each_atom": {"HSE06": 0.003, "DD-PBE0": 0.003, "r²SCAN": 0.001, "PBEsol": 0.004}, "spin_in_its_sphere_in_HSE06": {"s": -0.004, "p": -0.003, "d": 0.004}, "isotropic_a_MHz": {"HSE06": -33.9, "DD-PBE0": -34.8, "r²SCAN": -35.8, "PBEsol": -31.7}, "axial_b_MHz": {"HSE06": 1.68, "DD-PBE0": 1.66, "r²SCAN": 1.53, "PBEsol": 1.7}, "principal_values_in_HSE06_MHz": [-35.7, -35.4, -30.5], "axis_of_b_in_HSE06": "0.97 -0.25 -0.01", "quadrupole_coupling_eQVzz/h_MHz": {"HSE06": -11.2, "DD-PBE0": -11.3, "r²SCAN": -11.0, "PBEsol": -10.9}, "η_in_HSE06": 0.15}, {"nucleus": "²⁷Al", "count": 1, "place_Å": "-0.20 -0.37 -3.56", "from_the_nearest_atom_with_the_most_spin_Å": 1.89, "neighbours": "5 O at 1.85 to 2.00 Å and 1 N at 1.89 Å", "spin_on_each_atom": {"HSE06": -0.001, "DD-PBE0": -0.001, "r²SCAN": -0.003, "PBEsol": 0.0}, "spin_in_its_sphere_in_HSE06": {"s": -0.003, "p": -0.005, "d": 0.001}, "isotropic_a_MHz": {"HSE06": -28.6, "DD-PBE0": -29.4, "r²SCAN": -30.3, "PBEsol": -27.0}, "axial_b_MHz": {"HSE06": 0.66, "DD-PBE0": 0.62, "r²SCAN": 0.47, "PBEsol": 0.72}, "principal_values_in_HSE06_MHz": [-29.6, -28.9, -27.2], "axis_of_b_in_HSE06": "0.41 0.76 0.51", "quadrupole_coupling_eQVzz/h_MHz": {"HSE06": -6.09, "DD-PBE0": -6.12, "r²SCAN": -6.0, "PBEsol": -6.06}, "η_in_HSE06": 0.48}, {"nucleus": "¹⁷O", "count": 1, "place_Å": "1.48 2.32 -4.60", "from_the_nearest_atom_with_the_most_spin_Å": 2.62, "neighbours": "4 Al at 1.84 to 1.99 Å", "spin_on_each_atom": {"HSE06": 0.038, "DD-PBE0": 0.036, "r²SCAN": 0.042, "PBEsol": 0.051}, "spin_in_its_sphere_in_HSE06": {"s": 0.002, "p": 0.03}, "isotropic_a_MHz": {"HSE06": -16.1, "DD-PBE0": -16.6, "r²SCAN": -18.2, "PBEsol": -13.8}, "core's_part_of_a_in_HSE06_MHz": 5.12, "axial_b_MHz": {"HSE06": -6.69, "DD-PBE0": -6.38, "r²SCAN": -7.48, "PBEsol": -8.46}, "principal_values_in_HSE06_MHz": [-29.5, -9.43, -9.37], "axis_of_b_in_HSE06": "-0.42 -0.46 0.78", "quadrupole_coupling_eQVzz/h_MHz": {"HSE06": 2.36, "DD-PBE0": 2.41, "r²SCAN": 2.19, "PBEsol": 1.99}, "η_in_HSE06": 0.47}, {"nucleus": "¹⁷O", "count": 1, "place_Å": "-1.13 1.04 -4.58", "from_the_nearest_atom_with_the_most_spin_Å": 2.67, "neighbours": "4 Al at 1.83 to 1.97 Å", "spin_on_each_atom": {"HSE06": 0.016, "DD-PBE0": 0.016, "r²SCAN": 0.018, "PBEsol": 0.02}, "spin_in_its_sphere_in_HSE06": {"s": 0.001, "p": 0.012}, "isotropic_a_MHz": {"HSE06": -8.73, "DD-PBE0": -8.97, "r²SCAN": -9.47, "PBEsol": -7.29}, "core's_part_of_a_in_HSE06_MHz": 1.98, "axial_b_MHz": {"HSE06": -2.94, "DD-PBE0": -2.84, "r²SCAN": -3.24, "PBEsol": -3.47}, "principal_values_in_HSE06_MHz": [-14.6, -5.8, -5.78], "axis_of_b_in_HSE06": "0.67 0.12 0.73", "quadrupole_coupling_eQVzz/h_MHz": {"HSE06": 2.19, "DD-PBE0": 2.19, "r²SCAN": 2.08, "PBEsol": 2.05}, "η_in_HSE06": 0.28}, {"nucleus": "¹⁷O", "count": 1, "place_Å": "0.58 -1.69 -2.52", "from_the_nearest_atom_with_the_most_spin_Å": 2.7, "neighbours": "3 Al at 1.76 to 1.85 Å", "spin_on_each_atom": {"HSE06": 0.015, "DD-PBE0": 0.014, "r²SCAN": 0.017, "PBEsol": 0.021}, "spin_in_its_sphere_in_HSE06": {"s": 0.001, "p": 0.012}, "isotropic_a_MHz": {"HSE06": -8.26, "DD-PBE0": -8.35, "r²SCAN": -9.23, "PBEsol": -7.72}, "core's_part_of_a_in_HSE06_MHz": 1.85, "axial_b_MHz": {"HSE06": -2.78, "DD-PBE0": -2.65, "r²SCAN": -3.16, "PBEsol": -3.55}, "principal_values_in_HSE06_MHz": [-13.8, -5.49, -5.47], "axis_of_b_in_HSE06": "-0.02 0.99 0.16", "quadrupole_coupling_eQVzz/h_MHz": {"HSE06": 3.44, "DD-PBE0": 3.44, "r²SCAN": 3.28, "PBEsol": 3.25}, "η_in_HSE06": 0.46}], "agreement_between_methods": {"about": "Each is against HSE06. The overlap is 1 − Σ|s − s′|/Σ(|s| + |s′|) over all atoms, and is 1 where their spins are the same. The counts and the mean are over the shells above that have a principal value of 5 MHz or more in HSE06, and the mean is of the changes' sizes, in the principal value whose axis lies nearest to that of HSE06's largest.", "DD-PBE0": {"overlap_of_the_atoms'_spins": 0.99, "shells_with_the_same_sign_of_a": "7 of 7", "same_strongest_shell": true, "mean_change_in_the_largest_principal_value_percent": 2}, "r²SCAN": {"overlap_of_the_atoms'_spins": 0.99, "shells_with_the_same_sign_of_a": "7 of 7", "same_strongest_shell": true, "mean_change_in_the_largest_principal_value_percent": 11}, "PBEsol": {"overlap_of_the_atoms'_spins": 0.95, "shells_with_the_same_sign_of_a": "7 of 7", "same_strongest_shell": true, "mean_change_in_the_largest_principal_value_percent": 6}}, "host_crystal": {"space_group": "R-3c", "primitive_cell_Å": ["-4.7596 0.0000 0.0000", "2.3798 -4.1219 0.0000", "-2.3798 1.3740 4.3321"], "supercell_matrix": [[-2, -3, -1], [0, 2, -1], [3, 0, -1]], "nearest_image_Å": 12.7}, "run_times": ["a rough start in PBEsol or PBEsol+U, an HSE06 relaxation, and the couplings in HSE06 and then in the three other methods, in VASP (189 atoms): 2,683 s on 16 vCPUs (AMD EPYC)."]}